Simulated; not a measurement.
{"material": "Sn(100) on CoSi(001) (FeSi structure)", "family": "metal films on silicides and a germanide", "design": {"metal": "Sn(100)", "substrate": "CoSi(001)"}, "interface": "Sn(100) on CoSi(001) (FeSi structure)", "metal_structure": "β-tin", "model": "A clean film on a clean face, at 0 K. It is strained to a common cell with at least six of its atoms to a layer, and never to a smaller one or a multiple of that, even where the two lattices match, so it usually meets the face at many different sites. The work of adhesion is the work to part them, or twice the metal's surface energy if that is less. The contact angle follows from it by the Young–Dupré equation.", "method": "r²SCAN+rVV10 with PAW at 450 eV, in the DFT code. The learned potential PET-MAD searched for the face's reconstruction and the film's placing, and DFT relaxed the lowest that it found, with the ceramic's lower half held and the film's outer layers rigid. There is no dipole correction. Each material's crystal and surface energy, and an insulator's band edges, were calculated once beforehand, and aren't among this design's timed runs.", "check_against_measurements": {"summary": "No measurement of wetting was found for these crystals, so the values are unchecked. On insulating oxides and halides, the same method's changes were 0.73 J/m² off, against 0.84 for predicting none.", "properties": {}}, "caution": "Some of these results are doubtful; see the notes after them.", "work_of_adhesion_J_per_m2": 1.19, "work_to_part_J_per_m2": 1.89, "work_to_part_before_sides_relax_J_per_m2": 2.25, "work_to_part_by_PET_MAD_J_per_m2": 1.5, "given_back_as_sides_relax_J_per_m2": {"film": 0.28, "ceramic": 0.09}, "contact_angle_degrees": 0, "metal_surface_energy_J_per_m2": 0.59, "ceramic_surface_energy_mean_of_both_faces_J_per_m2": 2.4, "first_layer_above_highest_ceramic_atom_angstrom": 2.09, "first_layer_to_nearest_ceramic_atom": {"Sn–Co": {"least_angstrom": 2.58, "mean_angstrom": 2.67, "film_atoms": 12, "film_atoms_near_the_least": 12, "near_means_within_angstrom": 0.35}, "Sn–Si": {"least_angstrom": 2.83, "mean_angstrom": 2.91, "film_atoms": 12, "film_atoms_near_the_least": 12, "near_means_within_angstrom": 0.35}}, "in_the_top_angstrom_of_a_cell_of_the_bare_face": "2 Si and 2 Co", "area_angstrom2": 114.9, "film_principal_strains": [0.0499, -0.0148], "angle_as_laid_between_film_shortest_in_plane_bond_and_face_shortest_repeat_degrees": 14.0, "k_mesh": [3, 2, 1], "crystals": ["CoSi is indexed in P213, with a = 4.376 Å, as DFT relaxed it. It started from the Crystallography Open Database's entry 1010036, which PET-MAD relaxed first."], "structure_relaxed_by_PET_MAD": {"cell_angstrom": [[4.376, 8.751, 0.0], [-8.751, 8.751, 0.0], [0.0, 0.0, 29.449]], "elements": ["Co", "Co", "Co", "Co", "Co", "Co", "Si", "Si", "Si", "Si", "Si", "Si", "Si", "Si", "Si", "Si", "Si", "Si", "Co", "Co", "Co", "Co", "Co", "Co", "Co", "Co", "Co", "Co", "Co", "Co", "Si", "Si", "Si", "Si", "Si", "Si", "Si", "Si", "Si", "Si", "Si", "Si", "Co", "Co", "Co", "Co", "Co", "Co", "Co", "Co", "Co", "Co", "Co", "Co", "Si", "Si", "Si", "Si", "Si", "Si", "Si", "Si", "Si", "Si", "Si", "Si", "Co", "Co", "Co", "Co", "Co", "Co", "Co", "Co", "Co", "Co", "Co", "Co", "Si", "Si", "Si", "Si", "Si", "Si", "Si", "Si", "Si", "Si", "Si", "Si", "Co", "Co", "Co", "Co", "Co", "Co", "Sn", "Sn", "Sn", "Sn", "Sn", "Sn", "Sn", "Sn", "Sn", "Sn", "Sn", "Sn", "Sn", "Sn", "Sn", "Sn", "Sn", "Sn", "Sn", "Sn", "Sn", "Sn", "Sn", "Sn", "Sn", "Sn", "Sn", "Sn", "Sn", "Sn", "Sn", "Sn", "Sn", "Sn", "Sn", "Sn", "Sn", "Sn", "Sn", "Sn", "Sn", "Sn", "Sn", "Sn", "Sn", "Sn", "Sn", "Sn"], "positions_angstrom": [[-0.494, 6.984, 5.547], [-0.494, 11.359, 5.547], [-4.87, 6.984, 5.547], [-4.87, 11.359, 5.547], [-4.87, 15.735, 5.547], [-0.494, 2.608, 5.547], [-2.69, 6.176, 5.5], [-2.69, 10.552, 5.5], [-2.69, 14.927, 5.5], [-7.066, 10.552, 5.5], [1.685, 6.176, 5.5], [1.685, 10.552, 5.5], [-0.43, 4.792, 6.126], [-0.43, 9.167, 6.126], [-0.43, 13.543, 6.126], [-4.805, 9.167, 6.126], [-4.805, 13.543, 6.126], [3.946, 9.167, 6.126], [-2.654, 8.328, 6.346], [-2.654, 12.703, 6.346], [-7.03, 8.328, 6.346], [1.721, 3.952, 6.346], [1.721, 8.328, 6.346], [-2.654, 3.952, 6.346], [-1.749, 6.091, 7.622], [-1.749, 10.467, 7.622], [-1.749, 14.842, 7.622], [-6.125, 10.467, 7.622], [2.627, 6.091, 7.622], [2.627, 10.467, 7.622], [-3.975, 6.967, 7.635], [-3.975, 11.342, 7.635], [-3.975, 15.718, 7.635], [0.401, 2.591, 7.635], [0.401, 6.967, 7.635], [0.401, 11.342, 7.635], [-1.778, 8.342, 8.458], [-1.778, 12.717, 8.458], [-6.154, 8.342, 8.458], [-6.154, 12.717, 8.458], [2.598, 8.342, 8.458], [-1.778, 3.966, 8.458], [-3.92, 4.831, 8.503], [-3.92, 9.207, 8.503], [-3.92, 13.583, 8.503], [-8.296, 9.207, 8.503], [0.456, 4.831, 8.503], [0.456, 9.207, 8.503], [-0.462, 7.022, 9.777], [-0.462, 11.392, 9.777], [-4.836, 7.024, 9.775], [-4.837, 11.396, 9.776], [-4.837, 15.774, 9.775], [-0.462, 2.644, 9.776], [-2.606, 6.145, 9.829], [-2.603, 10.516, 9.836], [-2.604, 14.896, 9.829], [-6.981, 10.519, 9.83], [1.77, 6.146, 9.831], [1.77, 10.516, 9.832], [-0.397, 4.782, 10.652], [-0.393, 9.158, 10.662], [-4.771, 4.78, 10.652], [-4.767, 9.16, 10.658], [-4.771, 13.535, 10.649], [-0.394, 0.408, 10.658], [-2.642, 8.274, 10.686], [-2.641, 12.647, 10.678], [-7.017, 8.276, 10.68], [1.729, 3.897, 10.675], [1.734, 8.272, 10.687], [-2.646, 3.894, 10.68], [-1.716, 6.11, 11.954], [-1.716, 10.484, 11.977], [-6.087, 6.115, 11.951], [-6.088, 10.491, 11.962], [2.662, 6.116, 11.961], [-1.717, 1.732, 11.962], [-3.96, 6.973, 12.107], [-3.958, 11.345, 12.105], [-3.962, 15.732, 12.098], [0.408, 2.595, 12.105], [0.414, 6.969, 12.107], [0.415, 11.337, 12.106], [-1.68, 8.305, 12.803], [-1.688, 12.689, 12.796], [-6.061, 8.318, 12.789], [-6.072, 12.697, 12.774], [2.7, 8.315, 12.81], [-1.685, 3.93, 12.786], [-3.868, 4.791, 12.858], [-3.857, 9.165, 12.882], [-3.857, 13.556, 12.843], [-8.236, 9.172, 12.871], [0.502, 4.791, 12.866], [0.515, 9.157, 12.876], [1.961, 10.545, 14.696], [1.995, 14.891, 14.641], [-2.39, 14.958, 14.649], [4.177, 17.133, 15.356], [-2.404, 19.35, 14.66], [-0.189, 21.53, 15.202], [4.178, 8.48, 15.386], [4.207, 12.771, 15.361], [-0.236, 17.125, 15.297], [6.374, 14.939, 14.667], [1.984, 19.268, 14.72], [-0.201, 12.695, 15.266], [2.822, 7.417, 18.121], [4.414, 10.354, 18.066], [-0.612, 13.592, 18.104], [5.89, 13.297, 18.028], [0.886, 16.376, 18.097], [2.308, 19.224, 18.129], [0.933, 9.848, 18.03], [2.343, 12.692, 18.084], [-2.881, 15.641, 18.09], [3.806, 15.578, 18.134], [-1.343, 18.518, 18.064], [0.152, 21.369, 18.11], [1.198, 10.485, 21.015], [2.657, 13.402, 21.015], [-2.448, 16.32, 21.015], [4.116, 16.32, 21.015], [-0.989, 19.237, 21.015], [0.469, 22.154, 21.015], [4.116, 9.756, 21.015], [5.574, 12.673, 21.015], [0.469, 15.59, 21.015], [7.033, 15.59, 21.015], [1.928, 18.508, 21.015], [-0.989, 12.673, 21.015], [3.022, 7.568, 23.949], [4.48, 10.485, 23.949], [-0.625, 13.402, 23.949], [5.939, 13.402, 23.949], [0.834, 16.32, 23.949], [2.292, 19.237, 23.949], [0.834, 9.756, 23.949], [2.292, 12.673, 23.949], [-2.812, 15.59, 23.949], [3.751, 15.59, 23.949], [-1.354, 18.508, 23.949], [0.105, 21.425, 23.949]]}, "structure_relaxed_by_DFT": {"cell_angstrom": [[4.376, 8.751, 0.0], [-8.751, 8.751, 0.0], [0.0, 0.0, 29.449]], "elements": ["Co", "Co", "Co", "Co", "Co", "Co", "Si", "Si", "Si", "Si", "Si", "Si", "Si", "Si", "Si", "Si", "Si", "Si", "Co", "Co", "Co", "Co", "Co", "Co", "Co", "Co", "Co", "Co", "Co", "Co", "Si", "Si", "Si", "Si", "Si", "Si", "Si", "Si", "Si", "Si", "Si", "Si", "Co", "Co", "Co", "Co", "Co", "Co", "Co", "Co", "Co", "Co", "Co", "Co", "Si", "Si", "Si", "Si", "Si", "Si", "Si", "Si", "Si", "Si", "Si", "Si", "Co", "Co", "Co", "Co", "Co", "Co", "Co", "Co", "Co", "Co", "Co", "Co", "Si", "Si", "Si", "Si", "Si", "Si", "Si", "Si", "Si", "Si", "Si", "Si", "Co", "Co", "Co", "Co", "Co", "Co", "Sn", "Sn", "Sn", "Sn", "Sn", "Sn", "Sn", "Sn", "Sn", "Sn", "Sn", "Sn", "Sn", "Sn", "Sn", "Sn", "Sn", "Sn", "Sn", "Sn", "Sn", "Sn", "Sn", "Sn", "Sn", "Sn", "Sn", "Sn", "Sn", "Sn", "Sn", "Sn", "Sn", "Sn", "Sn", "Sn", "Sn", "Sn", "Sn", "Sn", "Sn", "Sn", "Sn", "Sn", "Sn", "Sn", "Sn", "Sn"], "positions_angstrom": [[-0.494, 6.984, 5.547], [-0.494, 11.359, 5.547], [-4.87, 6.984, 5.547], [-4.87, 11.359, 5.547], [-4.87, 15.735, 5.547], [-0.494, 2.608, 5.547], [-2.69, 6.176, 5.5], [-2.69, 10.552, 5.5], [-2.69, 14.927, 5.5], [-7.066, 10.552, 5.5], [1.685, 6.176, 5.5], [1.685, 10.552, 5.5], [-0.43, 4.792, 6.126], [-0.43, 9.167, 6.126], [-0.43, 13.543, 6.126], [-4.805, 9.167, 6.126], [-4.805, 13.543, 6.126], [3.946, 9.167, 6.126], [-2.654, 8.328, 6.346], [-2.654, 12.703, 6.346], [-7.03, 8.328, 6.346], [1.721, 3.952, 6.346], [1.721, 8.328, 6.346], [-2.654, 3.952, 6.346], [-1.749, 6.091, 7.622], [-1.749, 10.467, 7.622], [-1.749, 14.842, 7.622], [-6.125, 10.467, 7.622], [2.627, 6.091, 7.622], [2.627, 10.467, 7.622], [-3.975, 6.967, 7.635], [-3.975, 11.342, 7.635], [-3.975, 15.718, 7.635], [0.401, 2.591, 7.635], [0.401, 6.967, 7.635], [0.401, 11.342, 7.635], [-1.778, 8.342, 8.458], [-1.778, 12.717, 8.458], [-6.154, 8.342, 8.458], [-6.154, 12.717, 8.458], [2.598, 8.342, 8.458], [-1.778, 3.966, 8.458], [-3.92, 4.831, 8.503], [-3.92, 9.207, 8.503], [-3.92, 13.583, 8.503], [-8.296, 9.207, 8.503], [0.456, 4.831, 8.503], [0.456, 9.207, 8.503], [-0.456, 7.021, 9.791], [-0.46, 11.392, 9.789], [-4.831, 7.026, 9.79], [-4.829, 11.396, 9.791], [-4.834, 15.774, 9.791], [-0.456, 2.64, 9.789], [-2.607, 6.15, 9.838], [-2.604, 10.522, 9.845], [-2.606, 14.904, 9.84], [-6.98, 10.526, 9.84], [1.768, 6.151, 9.84], [1.768, 10.521, 9.841], [-0.394, 4.778, 10.655], [-0.396, 9.158, 10.661], [-4.77, 4.783, 10.652], [-4.764, 9.162, 10.66], [-4.772, 13.538, 10.65], [-0.394, 0.408, 10.662], [-2.64, 8.286, 10.688], [-2.637, 12.663, 10.685], [-7.014, 8.293, 10.688], [1.731, 3.911, 10.683], [1.737, 8.284, 10.694], [-2.642, 3.908, 10.678], [-1.707, 6.101, 11.958], [-1.716, 10.483, 11.983], [-6.085, 6.112, 11.956], [-6.08, 10.487, 11.97], [2.66, 6.114, 11.971], [-1.721, 1.722, 11.962], [-3.961, 6.976, 12.101], [-3.954, 11.348, 12.096], [-3.966, 15.734, 12.087], [0.406, 2.588, 12.094], [0.417, 6.961, 12.105], [0.411, 11.339, 12.088], [-1.678, 8.297, 12.792], [-1.684, 12.691, 12.797], [-6.052, 8.31, 12.788], [-6.06, 12.692, 12.771], [2.697, 8.31, 12.817], [-1.685, 3.912, 12.78], [-3.86, 4.792, 12.846], [-3.848, 9.165, 12.891], [-3.847, 13.561, 12.838], [-8.222, 9.166, 12.878], [0.503, 4.775, 12.887], [0.515, 9.156, 12.87], [1.887, 10.577, 14.709], [2.002, 14.882, 14.612], [-2.46, 15.021, 14.676], [4.214, 17.022, 15.3], [-2.417, 19.374, 14.658], [-0.154, 21.459, 15.175], [4.108, 8.514, 15.35], [4.178, 12.713, 15.353], [-0.197, 17.051, 15.248], [6.381, 14.905, 14.69], [2.006, 19.262, 14.724], [-0.223, 12.691, 15.217], [2.916, 7.458, 18.024], [4.436, 10.4, 17.936], [-0.538, 13.652, 18.006], [5.924, 13.415, 17.854], [0.958, 16.468, 18.015], [2.399, 19.307, 18.01], [0.905, 9.716, 17.881], [2.274, 12.578, 17.954], [-2.949, 15.467, 18.02], [3.741, 15.471, 18.051], [-1.47, 18.281, 17.932], [0.02, 21.14, 18.072], [1.205, 10.482, 20.877], [2.664, 13.399, 20.877], [-2.441, 16.316, 20.877], [4.122, 16.316, 20.877], [-0.983, 19.233, 20.877], [0.476, 22.15, 20.877], [4.122, 9.753, 20.877], [5.581, 12.67, 20.877], [0.476, 15.587, 20.877], [7.039, 15.587, 20.877], [1.934, 18.504, 20.877], [-0.983, 12.67, 20.877], [3.028, 7.565, 23.81], [4.487, 10.482, 23.81], [-0.618, 13.399, 23.81], [5.945, 13.399, 23.81], [0.84, 16.316, 23.81], [2.299, 19.233, 23.81], [0.84, 9.752, 23.81], [2.299, 12.67, 23.81], [-2.806, 15.587, 23.81], [3.758, 15.587, 23.81], [-1.347, 18.504, 23.81], [0.111, 21.421, 23.81]]}, "work_of_adhesion_is_capped": "The calculated work to part is larger than the metal's own work of cohesion, so the work of adhesion is the latter. The work to part is the interface's, and a margin of under about 0.1 J/m² doesn't settle which would break first.", "notes_on_the_results": {"warnings": ["The first layer's atoms have moved sideways against one another by 1.1 Å in rms, so that layer has turned or rearranged under the rest of the film, and the results are for that structure. In PET-MAD this placing takes 1.50 J/m² to part, against a median of 1.41 for all 16."]}, "run_times": ["search of a film's placings with PET-MAD (144 atoms): 156 s on 16 vCPUs (AMD EPYC).", "r²SCAN+rVV10 relaxation of a slab, 5 runs (48 to 144 atoms): 61 to 359 s each on 16 vCPUs (AMD EPYC, Intel Xeon)."]}